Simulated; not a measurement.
{"material": "amorphous Si₀.₉Mg₀.₁O₁.₉ on monolayer MoS₂", "family": "amorphous insulators on monolayer channels", "design": {"channel": "MoS2", "host": "Si", "guest": "Mg", "share": 0.1, "nitrogen": 0}, "what": "one periodic stack of amorphous Si₀.₉Mg₀.₁O₁.₉ and monolayer MoS₂, with two interfaces", "formula": "Mg4Mo12H8O88S24Si40", "method": "A stack is periodic, with one perfect trigonal prismatic sheet of 12 formula units between the two faces of a film of the insulator. The film was melted and quenched alone by the learned potential PET-MAD, with every mass set to 25 u, and four hydrogens on each face, which extra anions balance (two H₂O in an oxide). Restraints kept it within 21 Å, the anions apart, and each hydrogen on an anion near its face. That potential, with D3's dispersion, laid the sheet on the film and set the stack's height. Then r²SCAN+rVV10 relaxed its atoms for up to about eight steps at Γ, and r²SCAN at one other k-point lined up the sheet and the film's middle by the potentials at their atoms. The insulator's edges are medians over 6 cells of the glass alone, which PET-MAD quenched and r²SCAN relaxed. They are from PBE0 with 1/ε∞ of exact exchange, in one snapshot of PET-MAD's zero-point and 300 K vibrations. The sheet is cut from the 2H crystal, as r²SCAN+rVV10 relaxes that. Its edges are the free sheet's in HSE06, each moved as spin–orbit coupling moves r²SCAN's. The code is our DFT code, but for the crystal, the spin–orbit shifts and the glass's ε∞, which are VASP's.", "check_against_measurements": {"summary": "This method failed its check, against 20 barriers for holes by photoemission on MoS₂ and WS₂ of one or more layers. A change of insulator was 1.31 eV off (root mean square), where 0.5 was allowed and predicting no change gives 1.28. The values were 1.0 eV off, and the worst, one each of TiO₂ and ZnO, 2.5 eV. Three changes of channel on silica were 0.95 eV off, against 0.57. Six conduction edges by internal photoemission were from 0.4 eV too low to 1.4 eV too high. These figures are from before hydrogen was tethered to the anions in the melt. The channel's gap, which the barrier for electrons subtracts, is unchecked, as are the density, the permittivity and the bonds.", "properties": {}}, "caveats": ["The barriers rest on the dipoles of the film's faces, which the potential and the assumed amount of hydrogen set, and the standard errors leave that out. The potential feels no long-range field, and nothing keeps a film unpolarised. So a stack's barriers are for the film's middle, between faces whose own can differ by 2 eV. An insulator that is grown on a sheet may meet it quite differently, and its screening of the sheet's gap isn't included.", "A stack has a gap if r²SCAN gives it over 0.3 eV at its one k-point. The others are averaged in, and the mean is unsound if they are the majority.", "By our own rule, a cell is partly crystallised if its cations' strongest Bragg peak is over half a perfect crystal's. Glassy ones have 0.15 to 0.4 of it, and some lie between.", "The hybrid's gaps of these glasses can miss those of real films by about 2 eV either way. Silica's is 9.9 eV against a measured 8.9 (Afanas'ev and Stesmans, 2000).", "The quick quench leaves defects in some films, such as molecules of water, or silicon with under four anions."], "against_photoemission": "This very pair wasn't compared. In the check's SiO₂ on monolayer MoS₂, the insulator's conduction edge over the channel's valence edge is 1.41 eV above one group's measured value. In the check's SiO₂ on multilayer MoS₂, the insulator's conduction edge over the channel's valence edge is 0.97 eV above one group's measured value. This design may miss by another amount.", "this_stack": {"electron_barrier_ev": 3.24, "hole_barrier_ev": 3.536, "r2scan_gap_at_one_k_point_ev": 2.112}, "mean_of_all_stacks": {"electron_barrier_ev": 2.899, "hole_barrier_ev": 3.879, "percent_with_a_gap": 100.0}, "partly_crystallised": false, "strongest_bragg_peak_of_the_cations": 0.168, "closest_pair_across_without_hydrogen": {"atoms": "S–Mg", "angstrom": 2.68}, "hydrogens_on_no_anion": 0, "oxygens_with_two_or_more_hydrogens": 2, "silicons_with_under_four_anions": 0, "quench_ps": 13.8, "structure_from_learned_potential": {"lattice_angstrom": [[11.0, 0.0, 0.0], [-5.5, 9.526, 0.0], [0.0, 0.0, 27.919]], "sites_fractional": [["Mo", 0.1824, 0.6769, 0.0489], ["S", 0.8482, 0.3441, 0.9934], ["S", 0.8505, 0.3444, 0.1049], ["Mo", 0.3494, 0.011, 0.0492], ["S", 0.0154, 0.6772, 0.9938], ["S", 0.0168, 0.6766, 0.1053], ["Mo", 0.1824, 0.1764, 0.049], ["S", 0.8532, 0.8436, 0.9948], ["S", 0.849, 0.8446, 0.1048], ["Mo", 0.3473, 0.5083, 0.0485], ["S", 0.0168, 0.1773, 0.9927], ["S", 0.0167, 0.1786, 0.1045], ["Mo", 0.5152, 0.8441, 0.0484], ["S", 0.1819, 0.5103, 0.9928], ["S", 0.181, 0.5088, 0.1042], ["Mo", 0.5155, 0.343, 0.0494], ["S", 0.1824, 0.0095, 0.9937], ["S", 0.1839, 0.0117, 0.1053], ["Mo", 0.6825, 0.6763, 0.049], ["S", 0.3492, 0.3423, 0.9931], ["S", 0.3484, 0.3434, 0.1047], ["Mo", 0.8513, 0.0121, 0.0487], ["S", 0.5149, 0.6759, 0.9934], ["S", 0.5138, 0.6765, 0.1033], ["Mo", 0.6828, 0.179, 0.0495], ["S", 0.349, 0.8445, 0.9929], ["S", 0.3497, 0.8445, 0.1043], ["Mo", 0.8494, 0.5103, 0.0495], ["S", 0.5164, 0.1777, 0.9936], ["S", 0.5155, 0.1772, 0.1052], ["Mo", 0.0183, 0.844, 0.0501], ["S", 0.6826, 0.5096, 0.9937], ["S", 0.6822, 0.5105, 0.105], ["Mo", 0.0153, 0.3432, 0.0483], ["S", 0.6833, 0.0135, 0.9938], ["S", 0.6837, 0.0104, 0.104], ["O", 0.2282, 0.664, 0.6924], ["O", 0.1452, 0.446, 0.8657], ["O", 0.6491, 0.0768, 0.7582], ["O", 0.0013, 0.7578, 0.5021], ["O", 0.8036, 0.0815, 0.5801], ["Si", 0.2009, 0.3711, 0.6057], ["O", 0.966, 0.4817, 0.6913], ["O", 0.407, 0.7665, 0.2838], ["O", 0.6059, 0.8172, 0.5959], ["O", 0.9558, 0.9231, 0.2912], ["Si", 0.9536, 0.0561, 0.2643], ["Si", 0.3704, 0.7097, 0.7221], ["Si", 0.2179, 0.3436, 0.4161], ["Si", 0.1093, 0.5383, 0.6616], ["Si", 0.6195, 0.8297, 0.8628], ["O", 0.0136, 0.6903, 0.7524], ["O", 0.2947, 0.3068, 0.7336], ["Si", 0.5131, 0.1063, 0.348], ["O", 0.3454, 0.6684, 0.1967], ["O", 0.6775, 0.8971, 0.4954], ["O", 0.1941, 0.4514, 0.4457], ["O", 0.1671, 0.2386, 0.8239], ["Si", 0.5709, 0.6851, 0.3728], ["O", 0.3276, 0.3455, 0.6164], ["O", 0.704, 0.0109, 0.6671], ["O", 0.4141, 0.9904, 0.3868], ["Si", 0.8222, 0.3928, 0.5595], ["Mg", 0.1932, 0.1058, 0.7188], ["Si", 0.3265, 0.0135, 0.2595], ["O", 0.3767, 0.3604, 0.4075], ["Si", 0.997, 0.0589, 0.4057], ["Si", 0.4324, 0.4565, 0.7258], ["Si", 0.7272, 0.2015, 0.4762], ["O", 0.9771, 0.4271, 0.5354], ["O", 0.5266, 0.4446, 0.6822], ["O", 0.6639, 0.8487, 0.3521], ["O", 0.8142, 0.0551, 0.2884], ["O", 0.1016, 0.2043, 0.2769], ["O", 0.8095, 0.3286, 0.4385], ["Si", 0.7689, 0.402, 0.8233], ["Si", 0.6067, 0.0683, 0.8143], ["O", 0.7701, 0.7397, 0.5454], ["Si", 0.2137, 0.3365, 0.3083], ["Si", 0.9022, 0.713, 0.551], ["O", 0.0772, 0.23, 0.584], ["O", 0.4666, 0.8707, 0.7042], ["O", 0.054, 0.9546, 0.7576], ["O", 0.5651, 0.0518, 0.5985], ["O", 0.6706, 0.116, 0.3523], ["Si", 0.0613, 0.9071, 0.3275], ["Si", 0.6123, 0.6926, 0.5655], ["O", 0.9172, 0.4717, 0.8535], ["O", 0.245, 0.4892, 0.2873], ["Si", 0.0183, 0.894, 0.6422], ["O", 0.3277, 0.1315, 0.225], ["O", 0.1899, 0.6993, 0.847], ["O", 0.579, 0.1553, 0.6812], ["Si", 0.9643, 0.5266, 0.7465], ["O", 0.5276, 0.287, 0.6103], ["O", 0.083, 0.0096, 0.3722], ["Si", 0.1309, 0.5528, 0.557], ["O", 0.442, 0.8093, 0.451], ["O", 0.6449, 0.7149, 0.8358], ["O", 0.4353, 0.9627, 0.8224], ["O", 0.7986, 0.7139, 0.7682], ["Si", 0.9519, 0.7967, 0.7417], ["Si", 0.9474, 0.0757, 0.5816], ["O", 0.7743, 0.3191, 0.6116], ["O", 0.6675, 0.2309, 0.8331], ["Si", 0.4152, 0.8158, 0.2276], ["Si", 0.425, 0.9463, 0.4428], ["O", 0.923, 0.0296, 0.2093], ["O", 0.1458, 0.4144, 0.6529], ["O", 0.0964, 0.5954, 0.6085], ["O", 0.0111, 0.7546, 0.3507], ["Si", 0.8426, 0.0005, 0.4882], ["Si", 0.7538, 0.0194, 0.3421], ["O", 0.5672, 0.0835, 0.4616], ["O", 0.1828, 0.6708, 0.5155], ["O", 0.9341, 0.975, 0.6244], ["O", 0.5672, 0.9168, 0.2092], ["O", 0.1571, 0.3312, 0.3614], ["O", 0.9214, 0.7847, 0.6838], ["O", 0.1699, 0.008, 0.6594], ["O", 0.1979, 0.669, 0.3443], ["O", 0.9519, 0.0157, 0.5289], ["O", 0.271, 0.9018, 0.4653], ["O", 0.2362, 0.4933, 0.5653], ["O", 0.0045, 0.7985, 0.5945], ["O", 0.7098, 0.2746, 0.5237], ["Si", 0.3095, 0.6375, 0.3182], ["Si", 0.3535, 0.789, 0.8298], ["Si", 0.4926, 0.4087, 0.6265], ["O", 0.5296, 0.5075, 0.7733], ["O", 0.9325, 0.4866, 0.356], ["O", 0.8901, 0.0959, 0.3762], ["O", 0.6997, 0.5004, 0.8347], ["Mg", 0.7328, 0.9217, 0.1919], ["Si", 0.4706, 0.3809, 0.3599], ["O", 0.5917, 0.5494, 0.3558], ["Si", 0.5988, 0.0286, 0.7041], ["Si", 0.0818, 0.5282, 0.8374], ["O", 0.7004, 0.8548, 0.9138], ["O", 0.451, 0.7665, 0.8689], ["Si", 0.6709, 0.6092, 0.802], ["Si", 0.5459, 0.7576, 0.4739], ["O", 0.4096, 0.6303, 0.3591], ["Si", 0.6637, 0.9811, 0.6104], ["O", 0.8899, 0.942, 0.4426], ["O", 0.8065, 0.422, 0.7663], ["O", 0.831, 0.5431, 0.5573], ["O", 0.5699, 0.5532, 0.5958], ["O", 0.4683, 0.0798, 0.2934], ["Mg", 0.0161, 0.4385, 0.4564], ["Si", 0.1323, 0.7522, 0.4785], ["Mg", 0.7672, 0.3333, 0.3734], ["O", 0.6796, 0.987, 0.8403], ["O", 0.5896, 0.6916, 0.4299], ["O", 0.3612, 0.7205, 0.7794], ["O", 0.1136, 0.1864, 0.4371], ["Si", 0.6085, 0.2033, 0.6252], ["O", 0.3637, 0.333, 0.3134], ["O", 0.5034, 0.6545, 0.5198], ["O", 0.074, 0.6493, 0.4297], ["O", 0.0709, 0.4994, 0.7796], ["O", 0.8418, 0.1479, 0.4799], ["O", 0.2057, 0.9572, 0.2997], ["O", 0.6484, 0.708, 0.2027], ["O", 0.3175, 0.8902, 0.2263], ["Si", 0.0515, 0.6386, 0.3687], ["O", 0.5499, 0.2761, 0.3611], ["O", 0.4142, 0.5927, 0.7108], ["H", 0.6753, 0.6513, 0.1839], ["H", 0.2713, 0.5866, 0.2122], ["H", 0.5476, 0.6667, 0.1981], ["H", 0.3224, 0.2062, 0.2409], ["H", 0.1, 0.1413, 0.8175], ["H", 0.143, 0.3628, 0.8513], ["H", 0.2166, 0.2753, 0.7933], ["H", 0.7359, 0.7917, 0.9183]]}, "structure_after_r2scan": {"lattice_angstrom": [[11.0, 0.0, 0.0], [-5.5, 9.526, 0.0], [0.0, 0.0, 27.919]], "sites_fractional": [["Mo", 0.1948, 0.6782, 0.0478], ["S", 0.8597, 0.3453, 0.992], ["S", 0.8626, 0.3461, 0.1041], ["Mo", 0.3617, 0.0121, 0.048], ["S", 0.028, 0.6784, 0.9922], ["S", 0.0293, 0.6781, 0.1043], ["Mo", 0.1943, 0.1778, 0.0477], ["S", 0.8644, 0.8449, 0.993], ["S", 0.8606, 0.8451, 0.1038], ["Mo", 0.3593, 0.5101, 0.0476], ["S", 0.0283, 0.1783, 0.9912], ["S", 0.0285, 0.1793, 0.1033], ["Mo", 0.5273, 0.8448, 0.0475], ["S", 0.1939, 0.5117, 0.9913], ["S", 0.1927, 0.5098, 0.1033], ["Mo", 0.5275, 0.345, 0.0483], ["S", 0.1946, 0.0107, 0.9921], ["S", 0.1956, 0.0124, 0.1043], ["Mo", 0.6937, 0.678, 0.0477], ["S", 0.3612, 0.3441, 0.9918], ["S", 0.36, 0.3445, 0.1039], ["Mo", 0.8626, 0.0126, 0.0474], ["S", 0.5256, 0.6766, 0.9919], ["S", 0.5255, 0.677, 0.1027], ["Mo", 0.6947, 0.1799, 0.0488], ["S", 0.3612, 0.8454, 0.9916], ["S", 0.3615, 0.8454, 0.1035], ["Mo", 0.8615, 0.5123, 0.0483], ["S", 0.5286, 0.1791, 0.9923], ["S", 0.5272, 0.1787, 0.1044], ["Mo", 0.0295, 0.8449, 0.0487], ["S", 0.6944, 0.5113, 0.9921], ["S", 0.6942, 0.5126, 0.1042], ["Mo", 0.0272, 0.3447, 0.0472], ["S", 0.6949, 0.0146, 0.9926], ["S", 0.696, 0.0108, 0.1035], ["O", 0.2278, 0.6665, 0.6929], ["O", 0.1454, 0.4484, 0.8649], ["O", 0.6497, 0.0777, 0.7586], ["O", 0.9973, 0.7563, 0.5021], ["O", 0.801, 0.0818, 0.5801], ["Si", 0.1985, 0.3709, 0.6062], ["O", 0.9648, 0.484, 0.6913], ["O", 0.4059, 0.7642, 0.2843], ["O", 0.604, 0.818, 0.5964], ["O", 0.9501, 0.9218, 0.2922], ["Si", 0.9495, 0.0558, 0.2654], ["Si", 0.3701, 0.7106, 0.7226], ["Si", 0.2148, 0.3428, 0.4172], ["Si", 0.1088, 0.5409, 0.6621], ["Si", 0.6189, 0.8289, 0.8627], ["O", 0.0094, 0.6912, 0.7527], ["O", 0.2868, 0.3055, 0.732], ["Si", 0.5093, 0.1052, 0.3488], ["O", 0.3512, 0.6732, 0.1961], ["O", 0.6739, 0.8955, 0.4959], ["O", 0.1915, 0.452, 0.4462], ["O", 0.1466, 0.2338, 0.8205], ["Si", 0.5672, 0.6839, 0.3737], ["O", 0.3261, 0.3463, 0.6164], ["O", 0.7049, 0.014, 0.6674], ["O", 0.4108, 0.9882, 0.3874], ["Si", 0.8186, 0.3914, 0.56], ["Mg", 0.182, 0.1042, 0.7186], ["Si", 0.3233, 0.0128, 0.2602], ["O", 0.3732, 0.3595, 0.4084], ["Si", 0.9939, 0.0589, 0.4069], ["Si", 0.4266, 0.4544, 0.726], ["Si", 0.7234, 0.2005, 0.4768], ["O", 0.9732, 0.4244, 0.5363], ["O", 0.5232, 0.4429, 0.6831], ["O", 0.6607, 0.8483, 0.3533], ["O", 0.8127, 0.0574, 0.2901], ["O", 0.0994, 0.2022, 0.278], ["O", 0.806, 0.3267, 0.4387], ["Si", 0.7675, 0.4022, 0.8232], ["Si", 0.6072, 0.0688, 0.8147], ["O", 0.7666, 0.7386, 0.5453], ["Si", 0.2098, 0.3352, 0.3095], ["Si", 0.8986, 0.7116, 0.5512], ["O", 0.0743, 0.2285, 0.5855], ["O", 0.4672, 0.8709, 0.7042], ["O", 0.0408, 0.9521, 0.7569], ["O", 0.563, 0.0522, 0.599], ["O", 0.6669, 0.1153, 0.353], ["Si", 0.0576, 0.9077, 0.3281], ["Si", 0.6099, 0.6926, 0.5663], ["O", 0.9166, 0.4741, 0.853], ["O", 0.2398, 0.4872, 0.2886], ["Si", 0.013, 0.8914, 0.6422], ["O", 0.3258, 0.1289, 0.2244], ["O", 0.1901, 0.7014, 0.8469], ["O", 0.5766, 0.1548, 0.6818], ["Si", 0.962, 0.5279, 0.7466], ["O", 0.5264, 0.2881, 0.6108], ["O", 0.0792, 0.01, 0.3729], ["Si", 0.1272, 0.551, 0.5575], ["O", 0.4386, 0.8077, 0.4515], ["O", 0.6406, 0.7127, 0.8351], ["O", 0.4359, 0.9634, 0.8226], ["O", 0.788, 0.7063, 0.7661], ["Si", 0.9429, 0.793, 0.7412], ["Si", 0.944, 0.0747, 0.5822], ["O", 0.7724, 0.3182, 0.6122], ["O", 0.6676, 0.2312, 0.8335], ["Si", 0.4153, 0.8174, 0.2286], ["Si", 0.4216, 0.9448, 0.4435], ["O", 0.9201, 0.0324, 0.2103], ["O", 0.1452, 0.4168, 0.6531], ["O", 0.0957, 0.5967, 0.6087], ["O", 0.0089, 0.7551, 0.3507], ["Si", 0.8389, 0.9994, 0.489], ["Si", 0.7507, 0.0191, 0.3434], ["O", 0.5634, 0.0819, 0.4623], ["O", 0.1771, 0.6671, 0.5153], ["O", 0.9274, 0.971, 0.6244], ["O", 0.5679, 0.9225, 0.2117], ["O", 0.1523, 0.3281, 0.3626], ["O", 0.9152, 0.78, 0.683], ["O", 0.1639, 0.0062, 0.6596], ["O", 0.1958, 0.6701, 0.3444], ["O", 0.9497, 0.0162, 0.5294], ["O", 0.2678, 0.9009, 0.466], ["O", 0.2322, 0.491, 0.5652], ["O", 0.0015, 0.7976, 0.5943], ["O", 0.7057, 0.2746, 0.5239], ["Si", 0.3067, 0.6365, 0.3188], ["Si", 0.3542, 0.79, 0.8302], ["Si", 0.4905, 0.409, 0.6274], ["O", 0.5203, 0.5012, 0.7744], ["O", 0.9306, 0.4865, 0.3567], ["O", 0.886, 0.0958, 0.378], ["O", 0.6969, 0.4993, 0.8344], ["Mg", 0.7317, 0.9293, 0.1904], ["Si", 0.4668, 0.3805, 0.3608], ["O", 0.5886, 0.5487, 0.3566], ["Si", 0.5985, 0.0292, 0.7047], ["Si", 0.0815, 0.531, 0.837], ["O", 0.7034, 0.8543, 0.9128], ["O", 0.451, 0.7676, 0.8696], ["Si", 0.6639, 0.6049, 0.8018], ["Si", 0.542, 0.7557, 0.4748], ["O", 0.4058, 0.6289, 0.3601], ["Si", 0.662, 0.982, 0.611], ["O", 0.8869, 0.9408, 0.4435], ["O", 0.8047, 0.4215, 0.7663], ["O", 0.8277, 0.5418, 0.5575], ["O", 0.5687, 0.5543, 0.5971], ["O", 0.4648, 0.0786, 0.2942], ["Mg", 0.0128, 0.4379, 0.4563], ["Si", 0.1287, 0.7512, 0.4787], ["Mg", 0.7641, 0.3333, 0.3736], ["O", 0.6794, 0.9862, 0.84], ["O", 0.5853, 0.689, 0.4309], ["O", 0.3627, 0.7212, 0.7799], ["O", 0.1105, 0.1859, 0.4385], ["Si", 0.6062, 0.2034, 0.626], ["O", 0.3602, 0.3332, 0.3146], ["O", 0.4997, 0.6536, 0.5209], ["O", 0.0718, 0.6502, 0.4297], ["O", 0.0704, 0.5026, 0.7792], ["O", 0.8375, 0.1464, 0.4806], ["O", 0.2024, 0.9608, 0.3002], ["O", 0.655, 0.7187, 0.2043], ["O", 0.3134, 0.887, 0.2282], ["Si", 0.0494, 0.6393, 0.3689], ["O", 0.5448, 0.2743, 0.362], ["O", 0.4122, 0.5925, 0.7107], ["H", 0.6886, 0.6629, 0.1886], ["H", 0.2703, 0.5902, 0.2081], ["H", 0.554, 0.6708, 0.1989], ["H", 0.2993, 0.1935, 0.2371], ["H", 0.0802, 0.1367, 0.8134], ["H", 0.1352, 0.3616, 0.8507], ["H", 0.2008, 0.2727, 0.7911], ["H", 0.7454, 0.7963, 0.9158]]}, "definitions": "The barrier for holes is the channel's valence edge less the insulator's, and that for electrons is the insulator's conduction edge less the channel's. By our own rule, the glass's valence edge passes over one filled level for every 20 anions, which in oxides usually puts it 0.2 to 0.7 eV under the highest, and with nitrogen can put it further. Its conduction edge passes over up to as many empty levels that are spread over fewer than ten atoms.", "run_times": ["r²SCAN and HSE06 on the channel in our DFT code, 2 runs (3 to 12 atoms): 8 to 30 s each on 16 vCPUs (AMD EPYC, Intel Xeon).", "melt, quench and vibrations of the glass with PET-MAD, 6 runs (116 atoms): 1,085 to 1,237 s each on 4 vCPUs (Intel Xeon).", "r²SCAN relaxation of the glass in our DFT code, 6 runs (116 atoms): 180 to 485 s each on 16 vCPUs (AMD EPYC, Intel Xeon).", "levels of the glass in our DFT code, once with HSE06 and twice with dielectric-dependent PBE0, 6 runs (116 atoms): 208 to 313 s each on 16 vCPUs (AMD EPYC).", "melt and quench of the film with PET-MAD, 16 runs (140 atoms): 2,086 to 3,187 s each on 4 vCPUs (AMD EPYC).", "relaxation of the sheet on the film with PET-MAD and D3, 16 runs (176 atoms): 376 to 740 s each on 4 vCPUs (AMD EPYC).", "r²SCAN+rVV10 relaxation of the stack in our DFT code, 16 runs (176 atoms): 54 to 127 s each on 16 vCPUs (AMD EPYC, Intel Xeon)."]}